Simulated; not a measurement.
{"formula": "Bi2WO6", "space_group": "Pca2_1", "property": "relaxed structure and ground state", "method": {"name": "r²SCAN", "program": "ABINIT 10.8.3", "in_general": "The crystal is relaxed with density functional theory in ABINIT, a plane-wave PAW code, using r²SCAN, a meta-GGA functional, with spin. DFT starts from a learned potential's guess (PET-MAD or PET-OMat) where that lies near the starting structure, and from the starting structure too where the guess goes far. A few collinear magnetic orders are tried wherever a moment survives, and the relaxation keeps the starting symmetry unless such an order lowers it. All this is at 0 K, for perfectly ordered crystals, without zero-point energy, spin–orbit coupling, a Hubbard U or long-range dispersion forces. ABINIT's PAW files are the JTH set, which was made with PBE.", "caveats": ["Spin–orbit coupling, which is left out, may narrow this gap. In our tests on 266 insulators with bismuth, pooled over methods from PBE and r²SCAN to hybrids and G₀W₀, it took 0.45 eV off the gap in the median, and up to 1.7.", "With this program's PAW files, the formation energies of some oxides, nitrides and fluorides lay 0.04 to 0.07 eV per atom from another program's in tests."]}, "values": {"volume_Å3_per_atom": 13.93, "density_g_per_cm3": 9.25, "formation_energy_eV_per_atom": -1.829, "band_gap_eV": 2.53, "least_direct_gap_eV": 2.53, "magnetic_order": "none"}, "structure": {"cell": {"a": 5.486, "b": 16.587, "c": 5.509}, "sites": [["Bi", "4a", 0.0232, 0.0768, 0], ["Bi", "4a", 0.0243, 0.5768, 0.4923], ["W", "4a", -0.0036, 0.7502, 0.0317], ["O", "4a", 0.0716, 0.1422, 0.6099], ["O", "4a", 0.0759, 0.6429, 0.0996], ["O", "4a", 0.2192, 0.7696, 0.8007], ["O", "4a", 0.2318, 0.2691, 0.8479], ["O", "4a", 0.2361, 1.0004, 0.2868], ["O", "4a", 0.236, 0.5004, 0.7779]], "relaxed_in": "r²SCAN", "starting_structure": "a measured one from the Crystallography Open Database", "before_relaxation": {"space_group": "Pca2_1", "cell": {"a": 5.434, "b": 16.432, "c": 5.456}, "sites": [["Bi", "4a", 0.0141, 0.0747, 0], ["Bi", "4a", 0.0261, 0.5803, 0.488], ["W", "4a", 0.0016, 0.7512, 0.015], ["O", "4a", 0.045, 0.1388, 0.595], ["O", "4a", 0.071, 0.6435, 0.078], ["O", "4a", 0.205, 0.7651, 0.771], ["O", "4a", 0.212, 0.265, 0.848], ["O", "4a", 0.238, 0.999, 0.282], ["O", "4a", 0.241, 0.5032, 0.773]]}}, "measured": ["Measured at 296 K: a = 5.434 Å, b = 16.432 Å and c = 5.456 Å (Okudera et al., Acta Crystallographica B, 2018; COD 2108252). The relaxed volume is 2.9% larger. In the measured cell, the relaxed fractional coordinates put every atom within 0.16 Å of its measured place."], "notes_on_the_results": {"notes": ["Relaxed Bi₂WO₆: space group Pca2_1, 36 atoms in the primitive cell, 13.93 Å³ per atom, 9.25 g/cm³", "Neighbours: Bi1 has 6 O at 2.17 to 2.57 Å. Bi2 has 7 O (6 at 2.17 to 2.57 and 1 at 3.02 Å) [3 more O at 3.52 to 3.60 Å]. W has 6 O (4 at 1.79 to 1.87 and 2 at 2.17 to 2.18 Å) [WO₆ octahedron, uneven bonds, angles 80 to 101°]. O1 and O2 have 1 W at 1.87 Å and 2 Bi at 2.42 to 2.55 Å. O3 has 2 W at 1.79 and 2.18 Å (161° apart). O4 has 2 W at 1.80 and 2.17 Å (153° apart) and 1 Bi at 3.02 Å. O5 and O6 have 4 Bi at 2.17 to 2.57 Å. The shortest Bi–Bi distance is 3.70 Å, Bi–W 3.84 Å and W–W 3.86 Å.", "DFT ends in this structure both from the starting structure and from a learned potential's guess.", "Formation energy: −1.829 eV per atom, from rhombohedral Bi (space group R-3m), bcc W (space group Im-3m) and O₂ molecules.", "Magnetism: no moments survive from a start with parallel spins.", "Band gap (r²SCAN): 2.53 eV, direct, at Γ. Spin–orbit coupling, which is left out, may narrow this gap. In our tests on 266 insulators with bismuth, pooled over methods from PBE and r²SCAN to hybrids and G₀W₀, it took 0.45 eV off the gap in the median, and up to 1.7."]}, "run_times": {"this_calculation": ["The learned potential PET-MAD, first guess at the structure, which DFT may not use (36 atoms): 10 s on 4 vCPUs (AMD EPYC).", "ABINIT, r²SCAN single point, 3 runs (36 atoms): from 12 min (12 k-points, spin-polarised, light settings) to 27 min (50 k-points) on 16 vCPUs (Intel Xeon), summing to 54 min.", "The learned potential PET-OMat, finite-difference Hessian to precondition DFT's relaxation, 2 runs (36 atoms): 14 to 18 s each on 4 vCPUs (AMD EPYC).", "ABINIT, r²SCAN relaxation, 2 runs (36 atoms): 34 min (9 k-points, 7 steps) and 37 min (12 k-points, 5 steps) on 16 vCPUs (Intel Xeon).", "ABINIT, r²SCAN single point with band energies (36 atoms, 18 k-points, bands at 51 k-points): 26 min on 16 vCPUs (Intel Xeon).", "Together these used 40 vCPU-hours."]}}